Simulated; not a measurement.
{"formula": "Zr5FeBi2", "space_group": "Pbam", "property": "relaxed structure and formation energy", "method": {"name": "r²SCAN", "program": "dft", "known_error": "On magnetic metals in our tests, it missed measured formation enthalpies by 0.08 eV per atom and volumes by 2% on average. Its competing phases and elements may have used any of our builds. Put on one zero, their energies agreed within 0.13 meV per atom in nine of ten, but about one magnetic run in fifty ended in another state."}, "notes": ["A learned potential took the relaxation's first steps, and DFT finished it. No distortion of lower symmetry was looked for, except any that an order of spins or orbitals brings, so the crystal may be unstable against one.", "The values with spin–orbit coupling rest on a further run, with no atom moved and the spins started along c. All the others leave it out. In our tests on four compounds of Pb, formation energies lay 0.12 eV per atom below measured enthalpies on average without the coupling, and 0.03 below with it.", "The hull is built from a list of measured and predicted phases of these elements, in the same method. Most of those were relaxed by a learned potential and then loosely by DFT, which in a few left the potential's cell as it was.", "In our tests the cohesive energies of 22 transition metals missed by 0.4 eV per atom on average, and a compound carries its elements' errors in proportion.", "Without spin–orbit coupling, which lowers free atoms of Tl, Pb, Bi and Po, the cohesive energy is too high.", "The states at the Fermi level are averaged over about 0.1 eV.", "A label such as Zr1 counts that element's sites, in the structure's order.", "The formation energy is relative to ω-Zr (lower in r²SCAN than its usual form), ferromagnetic bcc Fe and rhombohedral Bi.", "Our list of phases has no other structure of this formula, so none was compared.", "r²SCAN puts the magnetic metals Cr, Fe and Co too low in energy beside many of their compounds, so one that has been made can seem unstable, most of all where that element is among its competing phases. In our tests, the formation energies of CoSb, Co₂P, Zr₂Co, HfCo₂, FeGe, FeSi and Cr₃Si lay about 0.1 to 0.2 eV per atom above measured ones, but those of Pt's alloys with Cr or Fe (CrPt₃, FePt, FePt₃ and Fe₃Pt) lay about as far below.", "r²SCAN can give a metal moments that are too large, or that the real one lacks, and can choose the wrong order."], "values": {"formation_energy_eV_per_atom": -0.269, "energy_above_hull_meV_per_atom": 90, "cohesive_energy_eV_per_atom": 4.98, "band_gap_eV": 0.0, "states_at_fermi_level_per_eV_per_atom": 0.59, "unenhanced_sommerfeld_coefficient_mJ_per_K2_per_mol_of_atoms": 1.39, "density_g_per_cm3": 8.54, "volume_Å3_per_atom": 22.61, "magnetic_order": "ferrimagnetic", "kind_of_order_is_decided_in_this_method": true, "net_moment_μB_per_formula_unit": 0.24, "formation_energy_with_spin_orbit_eV_per_atom": -0.247, "band_gap_with_spin_orbit_eV": 0.0, "states_at_fermi_level_with_spin_orbit_per_eV_per_atom": 0.6, "dimensions_of_bonding": 3, "is_polar": false, "nearest_neighbours_Å": {"Zr–Fe": 2.39, "Zr–Bi": 3.0}, "neighbours": {"Zr1": "4 Bi at 3.00 Å and 6 Zr (4 at 3.22 and 2 at 3.48 Å)", "Zr2": "1 Fe at 2.39 Å, 4 Bi (2 at 3.02 and 2 at 3.03 Å) and 5 Zr (2 at 3.44, 1 at 3.48 and 2 at 3.63 Å)", "Zr3": "2 Fe at 2.61 Å (106° apart), 3 Bi (1 at 3.12, 1 at 3.15 and 1 at 3.37 Å) and 7 Zr at 3.13 to 3.63 Å", "Fe": "6 Zr (2 at 2.39 and 4 at 2.61 Å) [octahedron, angles 74 to 106°]", "Bi": "9 Zr at 3.00 to 3.37 Å"}, "lowest_mixture_of_other_formulas": [{"formula": "Zr2Bi", "space_group": "I4/mmm", "share_of_atoms": 0.5, "formation_energy_eV_per_atom": -0.416, "structure_is_by_analogy": true}, {"formula": "Zr6FeBi2", "space_group": "P-62m", "share_of_atoms": 0.375, "formation_energy_eV_per_atom": -0.335, "structure_is_from": "the Materials Project"}, {"formula": "ZrFe2", "space_group": "Fd-3m", "share_of_atoms": 0.125, "formation_energy_eV_per_atom": -0.199, "structure_is_from": "the Materials Project"}], "energy_above_that_mixture_meV_per_atom": 90}, "structure": {"cell": {"a": 7.38, "b": 11.731, "c": 4.178}, "sites": [["Zr", "2a", 0, 0, 0], ["Zr", "4g", 0.1324, 0.3142, 0], ["Zr", "4h", 0.1846, 0.5653, 0.5], ["Fe", "2c", 0, 0.5, 0], ["Bi", "4h", 0.0724, 0.8222, 0.5]], "relaxed_in": "r²SCAN", "before_relaxation": {"source": "a calculated one from the Alexandria database", "space_group": "Pbam", "cell": {"a": 7.452, "b": 11.997, "c": 4.098}, "sites": [["Zr", "2a", 0, 0, 0], ["Zr", "4g", 0.1362, 0.3164, 0], ["Zr", "4h", 0.1806, 0.5695, 0.5], ["Fe", "2c", 0, 0.5, 0], ["Bi", "4h", 0.0666, 0.8221, 0.5]]}}, "run_times": {"relaxation_and_ground_state": ["The learned potential PET-OMat, first guess at the structure, which DFT may not use (16 atoms): 8 s on 4 vCPUs (AMD EPYC).", "r²SCAN single point (16 atoms, 24 k-points, spin-polarised): 14 min on 4 vCPUs (Intel Xeon).", "r²SCAN relaxation, 4 runs (spin-polarised): from 45 s (16 atoms, 135 k-points, 7 steps) to 2.1 min (32 atoms, 75 k-points, 7 steps) on 16 vCPUs (Intel Xeon), summing to 6.0 min.", "r²SCAN single point (16 atoms, 120 k-points, light settings): 31 s on 4 vCPUs (Intel Xeon).", "r²SCAN single point, 35 runs (spin-polarised): from 17 s (16 atoms, 144 k-points, light settings) to 2.1 min (32 atoms, 75 k-points, light settings) on 16 vCPUs, summing to 32 min.", "r²SCAN single point with band energies (16 atoms, 240 k-points, bands at 120 k-points, spin-polarised): 1.8 min on 16 vCPUs (Intel Xeon).", "r²SCAN single point with density of states (16 atoms, 72 k-points, 576-point k-mesh for the density of states, spin-polarised): 47 s on 16 vCPUs (Intel Xeon).", "r²SCAN+SOC single point with density of states (16 atoms, 72 k-points, 576-point k-mesh for the density of states): 4.1 min on 16 vCPUs (Intel Xeon).", "Together these used 13 vCPU-hours."]}}